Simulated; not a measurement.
{"formula": "La2Ir3AgGe4", "space_group": "P-4m2", "property": "Mössbauer parameters", "of": {"nucleus": "193Ir"}, "method": {"name": "r²SCAN", "program": "dft", "known_error": "These runs use's own PAW data, which differ from the ground state's."}, "notes": ["Spin–orbit coupling is left out, which can move the gradients at and beside Ir. In our tests it moved some heavy elements' by next to nothing, and Bi's in Bi₂Se₃ by over half."], "values": {"sites": {"Ir1": {"isomer_shift_mm_per_s": -0.22, "quadrupole_splitting_mm_per_s": -1.24, "Vzz_1e21_V_per_m2": -8.04, "asymmetry": 0, "Vzz_axis": "along c"}, "Ir2": {"isomer_shift_mm_per_s": 0.64, "quadrupole_splitting_mm_per_s": 0.39, "Vzz_1e21_V_per_m2": 2.51, "asymmetry": 0.2, "Vzz_axis": "at right angles to c"}}, "mean_isomer_shift_mm_per_s": 0.35}, "structure": {"cell": {"a": 4.372, "c": 10.099}, "sites": [["La", "2g", 0, 0.5, 0.2603], ["Ir", "1a", 0, 0, 0], ["Ir", "2g", 0, 0.5, 0.6214], ["Ag", "1b", 0.5, 0.5, 0], ["Ge", "1c", 0.5, 0.5, 0.5], ["Ge", "1d", 0, 0, 0.5], ["Ge", "2g", 0, 0.5, 0.863]], "relaxed_in": "r²SCAN", "starting_structure": "a calculated one from the Alexandria database"}, "ground_state": {"method": "r²SCAN", "program": "dft", "energy_above_hull_meV_per_atom": 61, "magnetic_order": "none"}, "notes_on_the_results": {"notes": ["The parameters are for atoms at rest. Velocities are for the γ ray of 73 keV. The splitting has the sign of eQVzz, for the ground level's tabulated quadrupole moment Q of +751 mb (Stone, IAEA, INDC(NDS)-0833, 2021). A site's number counts its element's sites in the structure's order.", "By Löwdin's projections in the DFT code, Ir1's d orbitals hold 8.13 electrons, and dxy + dx²−y² − (dxz + dyz)/2 − dz² is −0.13, with z along the axis of Vzz; Ir2's d orbitals hold 8.09 electrons, and dxy + dx²−y² − (dxz + dyz)/2 − dz² is +0.03, with z along the axis of Vzz. These counts move charge from anions to cations, so they compare only between sites with like neighbours, and to about 0.03 electron. A positive imbalance makes Vzz more positive, but uneven p orbitals, which aren't counted, often outweigh it.", "The isomer shift is against Ir metal, from the density at the nucleus by a straight line that is fitted to the measured shifts of 7 sites. So few sites make the known error itself unsure, and five of them are complex ions, which we calculated in salts of our own choice."]}, "run_times": {"this_property": ["r²SCAN single point with electric field gradients (10 atoms, 2,028 k-points): 3.2 min on 4 vCPUs (Intel Xeon).", "r²SCAN single point with electric field gradients on a coarser k-mesh as a check (10 atoms, 968 k-points): 1.9 min on 4 vCPUs (Intel Xeon).", "r²SCAN single point (10 atoms, 486 k-points): 56 s on 4 vCPUs (AMD EPYC).", "Together these used 24 vCPU-minutes."]}}